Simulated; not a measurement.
{"material": "amorphous P₅Te₄₉Se₄₆", "nominal_atomic_percent": {"P": 5.0, "Se": 46.0, "Te": 49.0}, "how_its_cells_were_made": "A learned potential (a NEP) cooled 6 melts of about 99 atoms (starting temperature 1200 K) at 0.7 K/ps, under 0.3 GPa, and another, PET-MAD, annealed them. VASP, in r²SCAN+rVV10 without spin, then relaxed each glass's atoms and volume at 0 K. The melts were cooled under a load, which was chosen to bring six trial glasses near their measured densities. So fast a quench leaves more disorder than a real glass has, and the composition may really crystallise or unmix.", "cell": "Number 6 of 6. One cell's values scatter about the glass's.", "atoms_in_the_cell": {"P": 6, "Se": 46, "Te": 49}, "structure": {"method": "A learned potential's quench, last relaxed in r²SCAN+rVV10 by our DFT code.", "cubic_cell_side_angstrom": 14.888, "positions_angstrom": {"P": [[13.41, 13.3, 2.06], [1.65, 11.7, 1.28], [4.54, 14.27, 7.74], [12.83, 8.32, 5.74], [14.5, 12.15, 8.18], [10.52, 9.41, 1.52]], "Se": [[8.24, 4.85, 6.64], [10.52, 11.16, 0.07], [0.12, 11.8, 6.06], [11.21, 9.49, 6.89], [0.05, 10.09, 1.18], [13.36, 0.31, 0.75], [1.72, 4.21, 12.77], [8.59, 4.72, 14.78], [3.58, 11.27, 2.02], [14.42, 3.08, 9.36], [8.59, 8.36, 1.46], [14.58, 2.93, 3.7], [0.75, 13.3, 2.68], [4.3, 14.33, 3.74], [2.93, 8.77, 13.89], [13.58, 4.98, 0.65], [6.8, 4.66, 3.2], [6.67, 14.57, 7.02], [7.79, 2.63, 2.5], [5.84, 6.76, 12.25], [4.63, 1.77, 3.71], [7.68, 8.71, 8.34], [9.76, 0.31, 11.12], [7.15, 10.08, 10.2], [12.19, 8.05, 1.27], [11.03, 10.66, 3.35], [14.37, 8.21, 7.38], [14.57, 7.89, 12.27], [9.11, 6.09, 11.1], [12.98, 6.73, 9.11], [1.06, 10.88, 9.48], [1.56, 12.56, 14.09], [1.86, 2.13, 11.6], [6.9, 13.82, 13.32], [13.33, 13.86, 11.98], [2.73, 3.92, 5.36], [3.79, 1.42, 8.5], [12.79, 14.54, 3.89], [8.29, 7.06, 5.6], [4.58, 12.85, 9.39], [5.51, 1.54, 10.1], [5.44, 11.97, 13.08], [9.63, 13.53, 5.77], [12.17, 0.36, 8.04], [10.88, 2.62, 5.01], [5.3, 4.56, 11.65]], "Te": [[4.85, 3.49, 14.74], [4.79, 5.25, 5.97], [11.78, 1.85, 10.07], [10.11, 6.65, 3.82], [14.16, 3.12, 6.72], [0.73, 14.42, 8.76], [3.9, 8.31, 11.61], [12.11, 7.27, 13.25], [0.94, 5.46, 6.46], [3.74, 0.86, 12.83], [12.19, 12.84, 5.71], [3.18, 10.66, 8.12], [6.78, 3.69, 9.12], [0.93, 8.95, 3.41], [8.98, 10.36, 4.98], [10.33, 2.3, 2.48], [1.06, 7.05, 14.31], [11.68, 14.71, 13.75], [10.07, 7.99, 8.83], [5.08, 8.42, 5.52], [2.98, 13.38, 5.79], [9.03, 7.03, 13.61], [10.72, 12.12, 9.31], [6.41, 14.77, 0.75], [5.83, 5.81, 1.11], [1.1, 0.81, 6.36], [3.07, 2.82, 1.84], [10.17, 3.8, 8.45], [6.79, 2.22, 6.42], [6.04, 11.04, 5.87], [14.53, 5.37, 3.25], [8.02, 12.45, 9.77], [6.62, 10.28, 14.63], [13.75, 11.43, 12.47], [8.24, 13.88, 2.58], [2.37, 0.02, 0.16], [8.58, 2.13, 12.41], [0.04, 3.13, 14.49], [2.33, 8.44, 6.31], [9.01, 10.35, 13.07], [11.97, 5.93, 5.7], [11.63, 10.15, 11.04], [14.78, 5.49, 10.5], [9.86, 1.12, 6.85], [10.54, 3.09, 14.2], [11.6, 5.35, 11.11], [6.98, 11.44, 3.15], [4.47, 5.22, 8.74], [2.22, 6.66, 2.6]]}}, "density": {"method": "The volume that VASP's r²SCAN+rVV10 gave after the learned potential's quench.", "known_error": "It was about 4% under the measured density in 32 chalcogenide glasses and films.", "g_per_cm3": 5.07}, "thermal_conductivity": {"method": "Calculated by the harmonic theory of Allen and Feldman, in r²SCAN+rVV10 without spin, by our plane-wave PAW DFT code. That relaxed the cell's atoms again at its volume, to 0.003 eV/Å, and found its force constants by perturbation theory, at 300 eV and Γ. They were interpolated to 4×4×4 wavevectors, with the long-ranged forces of the Born charges. A mode's diffusivity sums its couplings to the others by the heat flux, and we gave that sum's delta function a Gaussian's standard deviation of 0.3 meV, which is four spacings of the lower half of the modes. The modes have Bose–Einstein statistics, and the structure is frozen at every temperature. Anharmonicity, the long free paths of sound waves, any electrons' heat and a film's interfaces are left out.", "known_error": "It usually reads low, and it failed its check on changes. For about 35 chalcogenide glasses and films at room temperature, it gave a median of about 0.75 of the measured value, and 0.6 to 1.15 for eight in ten. Most bulk selenides read about 0.7, as did Ge₂Sb₂Te₅, the best-measured film, while one laboratory's films and two Te-rich glasses mostly read high. It followed the changes among bulk Ge–Ga–Se glasses, but among like tellurides it did worse than assuming none. Other temperatures are unchecked, and many such glasses soften or crystallise below 600 K.", "at_300_k_w_per_m_k": 0.142, "along_x_y_and_z_at_300_k_w_per_m_k": [0.127, 0.151, 0.15], "by_temperature_w_per_m_k": {"100 K": 0.134, "150 K": 0.139, "200 K": 0.141, "250 K": 0.142, "300 K": 0.142, "400 K": 0.143, "500 K": 0.143, "600 K": 0.143}}, "dielectric_response": {"method": "Perturbation theory in r²SCAN+rVV10 by our DFT code, on one shifted k-point, with the ions' part from the harmonic modes at Γ. One soft mode can dominate that part in a cell.", "known_error": "These weren't checked against measurements, and defect levels in a quenched cell's gap can inflate them. In 99 chalcogenide cells the electronic constant was a median 6% above that of a method in VASP, and the static one 9%. In this cell, the program warned that the k-points may be too few for this response.", "electronic_dielectric_constant": 15.2, "static_dielectric_constant": 35.5, "mean_born_charges_e": {"P": 1.56, "Se": -1.14, "Te": 0.88}}, "run_times": ["r²SCAN+rVV10 relaxation, perturbation theory with a field and Allen–Feldman sums in our DFT code (101 atoms): 3,118 s on 16 vCPUs (AMD EPYC)."]}